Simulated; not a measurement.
{"formula": "La3AgSiSe7", "space_group": "P6_3", "property": "point defect", "of": {"defect": "Si on Se's site", "site": ["Se", "2b", "1/3", "2/3", 0.2381]}, "method": {"name": "r²SCAN supercell at one k-point, searched from several starting structures in PBEsol, corrected for its size, and set against HSE06's band edges", "program": "VASP 6.6.1, with our DFT code for the band edges and the permittivity, and pydefect 0.10.1 for the correction"}, "notes": ["Each charge's spin was chosen at a k-point that splits degenerate levels, and in PBEsol unless another came close there, so a higher one may be the true one. Only the nearest neighbours are listed, so longer bonds may be left out.", "The remaining notes are on the crystal's structure and ground state.", "r²SCAN puts Cu's and Ag's filled d levels too high, so such a compound's gap is typically 0.6 to 1.1 eV too narrow, and can close."], "caution": "Some of these results are doubtful; see the notes after them.", "structure": {"cell": {"a": 10.9, "c": 6.103}, "sites": [["Ag", "2a", 0, 0, 0], ["La", "6c", 0.1247, 0.3578, 0.4606], ["Si", "2b", "1/3", "2/3", 0.8696], ["Se", "2b", "1/3", "2/3", 0.2381], ["Se", "6c", 0.0916, 0.266, 0.9745], ["Se", "6c", 0.1125, 0.5884, 0.7249]], "relaxed_in": "r²SCAN", "starting_structure": "a measured one from the Crystallography Open Database"}, "values": {"stable_charges": null, "transition_levels": null, "formation_energy_with_fermi_level_at_valence_band_top_eV": null, "formation_energy_with_fermi_level_in_mid_gap_eV": null}, "ground_state": {"method": "r²SCAN", "program": "our DFT code", "energy_above_hull_meV_per_atom": 0, "magnetic_order": "none"}, "notes_on_the_results": {"notes": ["Charges from +4 to −2 were calculated, in a supercell of 48 atoms whose images lie 10.9 Å apart. There, at one mean-value k-point, away from Γ, VASP relaxed 27 defect structures with PBEsol, and then, with r²SCAN, the best at each charge that the defect held. A relaxation stops, often at its first step in the second functional, once it is predicted to gain under 4 meV more in the first or 8 meV in the second, and that gain is counted. One that runs out of steps may have up to 50 meV left. The size correction (after Kumagai and Oba) uses a static permittivity of 15.5 to 16.1 by axis. Of three sites it is on the one that is lowest at a charge of −2, by 0.01 and 0.08 eV in PBEsol. Its other charges were started only there, and on another site its levels may differ.", "The band edges are HSE06's, by our DFT code, 2.4 eV apart. Aligned by the mean electrostatic potential, HSE06's valence-band top lies 0.27 eV below r²SCAN's, and its conduction-band bottom 0.13 eV above r²SCAN's, whose gap is 1.96 eV with the supercell's settings. Unless it is said below, a deep level stays put while those edges move, so its depth changes by that edge's shift.", "The defect's levels aren't settled, since at a charge of +4 the whole cell rearranged. Started from the same rearrangement, the perfect supercell gains nothing that matters in PBEsol, so the rearrangement is the defect's own, and reaches too far for this cell.", "The study goes on without counting those runs of the defect, so none of the numbers below is settled. As the Fermi level rises through the gap, the defect's charge goes from +2 to +1, then 0, then −1, then −2. (+2/+1) lies 0.82 eV above the valence-band top and 1.54 eV below the conduction-band bottom. (+1/0) lies 1.12 eV above the valence-band top and 1.24 eV below the conduction-band bottom. (0/−1) lies 1.50 eV above the valence-band top and 0.86 eV below the conduction-band bottom. (−1/−2) lies 1.91 eV above the valence-band top and 0.44 eV below the conduction-band bottom.", "At a charge of −2, it has 1 Si at 2.22 Å and 3 La at 3.07 to 3.10 Å, where Se had 1 Si at 2.25 Å and 3 La at 3.27 Å. At a charge of −1, with one unpaired electron and 49% of the atoms' spin on one Si, it has 1 Si at 2.26 Å and 2 La at 3.17 Å, where Se had 1 Si at 2.25 Å and 2 La at 3.27 Å. At a charge of 0, with two unpaired electrons and 52% of the atoms' spin on one Si, it has 1 Si at 2.30 Å and 1 La at 3.27 Å, where Se had 1 Si at 2.25 Å and 1 La at 3.27 Å. At a charge of +1, with one unpaired electron and 47% of the atoms' spin on one Si, it has 1 Si at 2.31 Å, 1 Se at 2.49 Å and 1 La at 3.29 Å, where Se had 1 Si at 2.25 Å and 1 La at 3.27 Å, and lies 1.4 Å off the site. At a charge of +2, it has 1 Si at 2.31 Å, 2 Se at 2.38 to 2.56 Å and 1 La at 3.12 Å, where Se had 1 Si at 2.25 Å and 1 La at 3.27 Å, and lies 1.8 Å off the site.", "Formation energy, not settled: 3.04 eV with the Fermi level in mid-gap (1.10 eV at the valence-band top and 1.73 eV at the conduction-band bottom), under the conditions of growth that favour the defect most, with chemical potentials, counted from the elements at 0 K, of 0.00 eV for Si and −1.01 eV for Se, in equilibrium with elemental Ag, elemental Si and solid La₂Se₃ (structure by analogy). Under the conditions that favour it least, it costs 2.71 eV more.", "At a charge of +1 the defect can capture an electron from the conduction-band bottom, which frees 1.24 eV. Its luminescence isn't settled, since its levels aren't, so these numbers are only for information. The atoms then move, by 8.5 amu^½ Å in mass-weighted distance, and give 1.27 eV to phonons, which is more than that, so it gives off no light. Of that relaxation, 0.09 eV is the correction for the cell's size, mostly for the ions' polarisation beyond it. The motion and its forces are only those within the cell. By the forces that set off that motion, the phonons' mean energy is 7 meV, and so the Huang–Rhys factor is 172. The two states' parabolas cross 0.00 eV up, which is the classical barrier to capture without light. Any error in HSE06's gap passes into these energies.", "At a charge of +4 at least one starting structure didn't settle, or rearranged the whole cell, and is left out. The spin isn't settled, since with no unpaired electrons the charge of 0 lies only about 0.15 eV higher than with two. Much of the conduction-band bottom lies on La, whose 4f levels r²SCAN misplaces, so the defect's levels are less sure than usual.", "These further numbers aren't settled. Another state at a charge of +4 isn't counted, since the whole cell rearranged. If it is counted, then by r²SCAN's own states, at +4, +3, +2, +1, 0, −1 and −2, (+4/+2) lies 0.24 eV above the valence-band top.", "The remaining notes are on the crystal's structure and ground state.", "Its volume ends 8% larger than in the measured structure from which it began, which is beyond the usual error."], "on_the_method": {"known_error": "This sort of defect wasn't checked systematically, but donors' levels deeper than 0.1 eV were 0.4 eV from measured ones on average, and anion vacancies' 0.6 eV; formation energies were 0.5 eV off for Schottky and Frenkel pairs, nearly all in halides, and a like calculation of neutral oxygen vacancies was 0.8 eV off."}}, "run_times": {"this_property": ["Our DFT code, r²SCAN single point (24 atoms, 36 k-points): 45 s on 4 vCPUs (Intel Xeon).", "Our DFT code, HSE06 single point with band energies (24 atoms, 36 k-points, bands at 2 k-points): 6.8 min on 32 vCPUs (Intel Xeon).", "Our DFT code, r²SCAN single point with band energies (24 atoms, 45 k-points, bands at 4 k-points): 52 s on 4 vCPUs (Intel Xeon).", "Our DFT code, r²SCAN DFPT Γ-point phonons, permittivity and Born charges with their ground state (24 atoms, 45 k-points, further k-points of its own for the field's response): 3.1 min on 16 vCPUs (AMD EPYC).", "pydefect, finite-size charge corrections, 37 runs: 1 to 3 s each on 4 vCPUs (AMD EPYC), summing to 74 s.", "Its runs, timed or not, include those on the perfect crystal, and any on an element, but not those behind its hull of competing phases."]}}